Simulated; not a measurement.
{"formula": "RbYGeS3", "space_group": "P2_1/m", "property": "electric field gradients and quadrupole couplings", "method": {"name": "r²SCAN+rVV10", "program": "dft", "known_error": "In our tests on 74 crystals, 83 quadrupole couplings of various elements lay typically 10% from the measured ones, and within 25% four times in five, though small ones can be far off."}, "notes": ["The gradients are for atoms at rest. Vzz is the tensor's principal value of largest size. A coupling is the size of eQVzz/h, for the isotope's tabulated quadrupole moment Q (Stone, IAEA, INDC(NDS)-0833, 2021). A site's number counts its element's sites in the structure's order.", "The remaining notes are on the crystal's structure and ground state.", "The gap in r²SCAN+rVV10 is typically 20 to 30% too narrow, by our tests."], "caution": "Some of these results are doubtful; see the notes after them.", "values": {"sites": {"Rb": {"Vzz_1e21_V_per_m2": -3.99, "asymmetry": 0.48, "Vzz_axis": "at 44° to its shortest bond (to S)", "isotope": "87Rb", "quadrupole_coupling_size_MHz": 12.9, "highest_NQR_line_MHz": 6.69}, "Y": {"Vzz_1e21_V_per_m2": 1.69, "asymmetry": 0.7}, "Ge": {"Vzz_1e21_V_per_m2": -9.8, "asymmetry": 0.21, "isotope": "73Ge", "quadrupole_coupling_size_MHz": 46.4, "highest_NQR_line_MHz": 7.71}, "S1": {"Vzz_1e21_V_per_m2": 11.2, "asymmetry": 0.11, "isotope": "33S", "quadrupole_coupling_size_MHz": 18.7, "highest_NQR_line_MHz": 9.38}, "S2": {"Vzz_1e21_V_per_m2": 0.9, "asymmetry": 0.34, "isotope": "33S", "quadrupole_coupling_size_MHz": 1.5, "highest_NQR_line_MHz": 0.767}, "S3": {"Vzz_1e21_V_per_m2": 8.99, "asymmetry": 0.96, "isotope": "33S", "quadrupole_coupling_size_MHz": 15.1, "highest_NQR_line_MHz": 8.63}}}, "structure": {"cell": {"a": 8.408, "b": 3.882, "c": 10.787, "beta": 109.69}, "sites": [["Rb", "2e", 0.238, 0.25, 0.2803], ["Y", "2e", 0.638, 0.25, 0.1544], ["Ge", "2e", 0.1314, 0.25, 0.5605], ["S", "2e", 0.1137, 0.25, 0.7695], ["S", "2e", 0.5992, 0.25, 0.8959], ["S", "2e", 0.6723, 0.25, 0.4184]], "relaxed_in": "r²SCAN+rVV10", "starting_structure": "a calculated one from the Open Quantum Materials Database"}, "ground_state": {"method": "r²SCAN+rVV10", "program": "dft", "energy_above_hull_meV_per_atom": 48, "magnetic_order": "none"}, "notes_on_the_results": {"notes": ["Where the asymmetry is near 1, Vzz's sign and axis say little."]}, "run_times": {"this_property": ["r²SCAN+rVV10 single point with electric field gradients (12 atoms, 120 k-points): 9 s on 16 vCPUs (Intel Xeon)."]}}